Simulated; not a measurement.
{"series": "Ta(N(CH3)2)* + H* → Ta* + HN(CH3)2*, on the clean faces of conductors", "what_changes": "the face", "about": "These values are gathered from the members' own records, and the series may have further members that aren't given here. A pair of members is compared in the methods that have both. The methods disagree on it if two put it in opposite orders, each by more than any stated margin, and it's otherwise too close to tell if one is within that margin. Signs are counted likewise. A percentage is null where the mean size is within the margin. Agreement between methods doesn't show that they're right.", "quantities": [{"quantity": "the reaction's energy, in eV", "methods_and_checks": ["Plane-wave PAW DFT. rev-vdW-DF2 made the structures and vibrations, from starts that learned potentials proposed, and r²SCAN+rVV10, optB88-vdW and RPBE are single points on those structures. optB88-vdW is close kin to rev-vdW-DF2, so their agreement shows little, and RPBE has no dispersion, so it binds large fragments too weakly. A star marks what is adsorbed. Each fragment is alone in its cell on a clean face, where a film that grows is crowded and rough. Energies are electronic, with no zero-point energy unless they say so. Against 9 binding energies of H, O and small molecules on Ru, Rh and Ir, derived from measurements, the mean absolute error was 0.33 eV (29% of the mean size) in rev-vdW-DF2, 0.49 (43%) in r²SCAN+rVV10, 0.33 (29%) in optB88-vdW and 0.29 (25%) in RPBE. In rev-vdW-DF2, all of them were too strong. RPBE's error is mostly that of NH₃ and two alkanes, which it binds too weakly or not at all. In rev-vdW-DF2, 7 differences between them of over 0.2 eV (0.61 on average) were 25% off, and 100% had the right sign. So rev-vdW-DF2 missed our pass mark (0.2 eV and 25%, with differences under 50% off and 85% right in sign). Trends between faces are barely tested. No measured case had a halogen, a precursor or a large ligand, or was on Mo or a compound. In all 26 whole reactions that were checked against tabulated enthalpies (of metal halides, carbonyls and RuO₄), all four methods put the way from the gaseous precursor to the film too far uphill, by a mean 1.6 to 1.9 eV a molecule (47% to 57% of the mean size). Their spread doesn't show this error, and how it's shared among the steps is unknown."], "members": [{"member": "Al₃Ta(110)", "rev-vdW-DF2": 0.38, "r²SCAN+rVV10": 0.54, "optB88-vdW": 0.43, "RPBE": 0.6}, {"member": "TaSi₂(10-12)", "rev-vdW-DF2": 1.1, "r²SCAN+rVV10": 1.21, "optB88-vdW": 1.11, "RPBE": 1.18}, {"member": "ε-TaN(10-11)", "rev-vdW-DF2": 1.26, "r²SCAN+rVV10": 1.39, "optB88-vdW": 1.26, "RPBE": 1.52}], "agreement": {"margin": 0.05, "all methods but RPBE": {"on_each_member's_sign": {"agree": 3, "disagree": 0}, "on_each_pair's_order": {"agree": 3, "disagree": 0}}, "all methods": {"on_each_member's_sign": {"agree": 3, "disagree": 0}, "on_each_pair's_order": {"agree": 3, "disagree": 0}}, "r²SCAN+rVV10 against rev-vdW-DF2": {"on_each_member's_sign": {"agree": 3, "disagree": 0}, "on_each_pair's_order": {"agree": 3, "disagree": 0}, "mean_difference": 0.133, "mean_absolute_difference_as_percent_of_the_mean_size": 14.6, "mean_absolute_difference_in_changes_between_members_as_percent_of_their_mean_size": 5.7}, "optB88-vdW against rev-vdW-DF2": {"on_each_member's_sign": {"agree": 3, "disagree": 0}, "on_each_pair's_order": {"agree": 3, "disagree": 0}, "mean_difference": 0.02, "mean_absolute_difference_as_percent_of_the_mean_size": 2.2, "mean_absolute_difference_in_changes_between_members_as_percent_of_their_mean_size": 5.7}, "RPBE against rev-vdW-DF2": {"on_each_member's_sign": {"agree": 3, "disagree": 0}, "on_each_pair's_order": {"agree": 3, "disagree": 0}, "mean_difference": 0.187, "mean_absolute_difference_as_percent_of_the_mean_size": 20.4, "mean_absolute_difference_in_changes_between_members_as_percent_of_their_mean_size": 20.5}}}, {"quantity": "the barrier, as the rise from the reactants to the highest of them, the top and the products, in eV", "methods_and_checks": ["Plane-wave PAW DFT. rev-vdW-DF2 made the structures and vibrations, from starts that learned potentials proposed, and r²SCAN+rVV10, optB88-vdW and RPBE are single points on those structures. optB88-vdW is close kin to rev-vdW-DF2, so their agreement shows little, and RPBE has no dispersion, so it binds large fragments too weakly. A star marks what is adsorbed. Each fragment is alone in its cell on a clean face, where a film that grows is crowded and rough. Energies are electronic, with no zero-point energy unless they say so. Against 15 barriers of small molecules on Ru, Rh, Ir and NiAl, derived from measurements (three are those of functionals that match molecular beams, one of them RPBE), the mean absolute error was 0.41 eV (46% of the mean size) in rev-vdW-DF2, 0.50 (55%) in r²SCAN+rVV10, 0.35 (39%) in optB88-vdW and 0.16 (18%) in RPBE. On average rev-vdW-DF2 put the 7 from the gas 0.56 eV (77%) too low, the 5 splittings on the surface 0.29 eV (31%) too low and the 3 recombinations 0.28 eV (22%) too high. In rev-vdW-DF2, 29 differences between them of over 0.2 eV (0.87 on average) were 58% off, and 86% had the right sign. So rev-vdW-DF2 missed our pass mark (0.2 eV and 25%, with differences under 50% off and 85% right in sign). RPBE met it. Trends between faces are barely tested. No measured case had a halogen, a precursor or a large ligand, or was on Mo or a silicide. In all 26 whole reactions that were checked against tabulated enthalpies (of metal halides, carbonyls and RuO₄), all four methods put the way from the gaseous precursor to the film too far uphill, by a mean 1.6 to 1.9 eV a molecule (47% to 57% of the mean size). Their spread doesn't show this error, and how it's shared among the steps is unknown."], "members": [{"member": "Al₃Ta(110)", "r²SCAN+rVV10": 1.23, "optB88-vdW": 1.05, "RPBE": 1.27}, {"member": "TaSi₂(10-12)", "r²SCAN+rVV10": 2.11, "optB88-vdW": 1.85, "RPBE": 1.82}, {"member": "ε-TaN(10-11)", "rev-vdW-DF2": 2.33, "r²SCAN+rVV10": 2.48, "optB88-vdW": 2.35, "RPBE": 2.72}]}]}